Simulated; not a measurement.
{"subject": "Diffusion of one V adatom on bare β-Si₃N₄(0001)", "series": ["Adatoms on bare β-Si₃N₄(0001), in which the adatom changes", "V adatoms on bare faces of compounds and semiconductors, in which the substrate changes"], "substrate": "The cell has H₁₈N₆₀Si₄₅ and one adatom, in 13.16 × 13.16 Å at 120°, and is 22.8 Å high. The slab was cut from the bulk crystal, with five atomic planes. Its lowest layers are held at the bulk's places, and their cut bonds are capped with H. Its top was annealed with the learned potential PET-MAD-S 1.6, and r²SCAN+rVV10 then chose among several forms. Its lattice constants are r²SCAN+rVV10's. This is the cleaved face, whose threefold Si and twofold N atoms have states in the gap. The crystal's own narrow channels run straight through the slab, to its held back. So a structure in which the slab's atoms have moved far can count some of that gain as binding. The clean slab was relaxed in each semilocal method, also from one random shake, which found nothing lower by over 0.02 eV.", "method": {"r²SCAN+rVV10": "Plane-wave PAW in the DFT code, with a cutoff of 510 eV (the middle of a smooth one), 2 × 2 k-points centred on Γ, Gaussian smearing of 0.01 eV extrapolated to zero, and a dipole correction. Spin is collinear, with a free moment. Each site and saddle is converged to 0.03 eV/Å on DFT's own forces, and each saddle's DFT curvature along its path is negative or nearly zero, unless a doubt says otherwise. Forces had an SCF tolerance of 1e-6 eV an atom, which is looser than the default. Each energy had the default, and the program's search for lower electronic states.", "rev-vdW-DF2": "Converged in the same way in the same cell, with a cutoff of 510 eV. Its points began at r²SCAN+rVV10's, and it had no search of its own for other sites or paths.", "PBEsol": "Converged in the same way in the same cell, with a cutoff of 510 eV. Its points began at r²SCAN+rVV10's, and it had no search of its own for other sites or paths.", "HSE06+D3(BJ)": "Single points on r²SCAN+rVV10's structures, at 510 eV, with the search for lower electronic states. D3 has its published weights, under which its coefficients can jump along a path, so the barriers are HSE06's without it. Only each route's highest saddle was repeated.", "search": "The learned potential PET-OMat-S v1.0.0, corrected to this case's 143 r²SCAN+rVV10 points, proposed the structures. From 17 unlike places it found 36 sites and traced 41 paths between sites. Exchange with the surface's atoms isn't covered. Every energy here is DFT's, but which sites a saddle joins, and the stability of each point in other directions, rest on that corrected potential. Routes that stop at a minimum beneath the surface weren't sought.", "left_out": "The energies have no zero-point or thermal part, and no spin–orbit coupling. The cell is neutral, and the surface has no defects but those named."}, "known_errors": ["Against 87 measured barriers on flat faces, mostly of metals, r²SCAN+rVV10's median error is 26% (0.08 eV), more often too high than too low, which misses our mark of 20%. Between cases that share an adatom or a substrate and differ by over 0.1 eV, it has the right order in 169 of 186 pairs, with a mean error of 47% of the mean difference. The measurements have errors too, and those of different laboratories sometimes differ severalfold. Only 9 of them aren't on metals (Ge(001), Si(001), TiO2(110), graphene), and there the median error is 31% (0.09 eV), or 26% in PBEsol.", "Against 26 measured adsorption energies of metal atoms, nearly all on metals, r²SCAN+rVV10's median error is 26% (0.53 eV; always guessing the measured median gives 15%), and it binds too strongly in 21. That misses our mark of 10%.", "A harder search from other starts, begun on another potential, was made for 19 random cases of this sort (4 slower ones, on the less symmetric faces above all, had not ended, and may do worse). It changed 1 of 18 barriers by over 0.03 eV (+0.12 eV), and 3 more had a value in only one of the searches. Rearranged structures are only met by chance, and it met one over 0.1 eV below the usual search's lowest in 4 of those cases. In one its lowest site was 0.1 eV (3%) lower.", "Thicker or wider slabs of this sort weren't tried with an adatom."], "meanings": "An adsorption energy is from the clean slab and the free atom, and is negative where the atom binds. A barrier for hopping is the highest saddle on the lowest route that was found from the adatom's lowest site to a copy of it, less that site's energy. A structure counts as rearranged, and not as a site, if an atom of the slab has left its place, or if the adatom lies over 2 Å below where it would touch the slab from above (by covalent radii).", "doubts": ["Some of these results are doubtful; see the notes after them."], "energies_eV": {"barrier for hopping, in the easiest direction": {"r²SCAN+rVV10": 2.273, "rev-vdW-DF2": 2.109, "PBEsol": 2.414, "HSE06": 2.266}, "adsorption energy": {"r²SCAN+rVV10": -6.063, "rev-vdW-DF2": -6.12, "PBEsol": -6.498, "HSE06+D3(BJ)": -5.903}, "adsorption energy in the rearranged structure": {"r²SCAN+rVV10": -6.662}}, "agreement_between_methods": ["The barrier for hopping spans 0.305 eV among these 4 methods, or 13% of their mean size.", "The adsorption energy spans 0.595 eV among these 4 methods, or 10% of their mean size.", "They agree on the sign of each energy that more than one of them gives."], "routes_in_r²SCAN+rVV10": {"barrier for hopping, in the easiest direction": "Routes of this height span the whole plane. On the corrected potential one of them has 11 moves, of 0.3, 0.1, 0.2, 0.1, 0.3, 0.1, 2.1, 1.7, 1.6, 1.7 and 2.0 Å, and advances by (6.6, 3.8) Å. A move of under 0.3 Å is the surface's own rearrangement, such as a dimer's flip."}, "sites_and_saddles_in_r²SCAN+rVV10": {"lowest site": {"nearest_neighbours_A": "1 N at 1.90, 1 N at 2.07, 1 N at 2.25, 1 Si at 2.49", "height_over_the_clean_slab's_outermost_atom_A": -0.04, "most_displaced_atom_of_the_slab": "Si, by 1.20 Å, with its neighbours 1 N at 1.76, 1 N at 1.81, 1 N at 1.85, 1 V at 2.49 Å", "adatom's_Bader_charge_e": 1.52, "adatom's_Hirshfeld_moment_muB": 1.99, "cell's_moment_muB": 1.0, "highest_filled_and_lowest_empty_level_at_the_sampled_k_points_from_the_vacuum_eV": {"r²SCAN+rVV10": [-5.43, -3.69], "HSE06+D3(BJ)": [-5.82, -3.34]}, "atoms_around_the_adatom_A": "V 0.00 0.00 0.00; N -1.52 1.13 -0.08; N 1.41 -1.50 -0.27; N 1.33 0.83 -1.61; Si 1.86 1.65 -0.04; N -1.99 -1.56 -0.28; Si 2.11 -0.76 -1.66; Si -2.84 -0.11 -0.36; Si 0.74 -2.97 -0.48; Si -1.88 1.86 -1.64; N -0.33 -3.06 -1.76; Si 0.90 1.70 -3.09; N -3.05 0.63 -1.88; N -0.82 1.86 -3.07; Si -2.03 -2.63 -1.60; N 1.69 3.40 0.08; N 1.60 -1.53 -3.14; N 3.64 1.90 -0.31; N 3.81 -0.53 -1.58"}, "saddle of the hop": {"energy_over_the_lowest_site_eV": 2.273, "nearest_neighbours_A": "1 N at 1.86, 1 Si at 2.54", "height_over_the_clean_slab's_outermost_atom_A": 1.19, "most_displaced_atom_of_the_slab": "Si, by 0.38 Å", "adatom's_Bader_charge_e": 1.06, "adatom's_Hirshfeld_moment_muB": 2.69, "cell's_moment_muB": 3.0, "highest_filled_and_lowest_empty_level_at_the_sampled_k_points_from_the_vacuum_eV": {"r²SCAN+rVV10": [-5.03, -4.29], "HSE06+D3(BJ)": [-5.41, -4.06]}, "adatom's_rough_share_of_the_motion_along_the_path": 0.93, "atoms_around_the_adatom_A": "V 0.00 0.00 0.00; N 0.04 -1.13 -1.48; Si -0.82 1.96 -1.39; Si 0.51 -0.28 -2.93; Si -0.97 -2.49 -1.49; N -0.20 1.28 -2.92; N 2.42 2.22 -1.39; N -2.44 2.22 -1.42; N 2.21 -0.14 -2.87; N -0.02 3.62 -1.18; N 0.01 -3.92 -1.18"}, "other site 1": {"energy_over_the_lowest_site_eV": 0.452, "nearest_neighbours_A": "1 N at 1.97, 1 N at 1.98, 1 N at 2.05, 1 N at 2.31, 1 N at 2.53, 1 Si at 2.63, 1 Si at 2.75", "height_over_the_clean_slab's_outermost_atom_A": -0.63, "most_displaced_atom_of_the_slab": "Si, by 1.20 Å, with its neighbours 1 N at 1.61, 1 N at 1.68, 1 N at 1.74 Å", "adatom's_Bader_charge_e": 1.65, "adatom's_Hirshfeld_moment_muB": 1.87, "cell's_moment_muB": 1.0, "highest_filled_and_lowest_empty_level_at_the_sampled_k_points_from_the_vacuum_eV": {"r²SCAN+rVV10": [-5.57, -4.41]}, "atoms_around_the_adatom_A": "V 0.00 0.00 0.00; N -1.77 -0.84 0.21; N -1.01 1.64 0.44; N 1.76 -1.01 0.28; N 0.03 -1.97 -1.22; N 1.79 1.51 -0.98; Si -2.53 0.67 0.23; Si 2.57 -0.15 -0.97; Si -1.72 -1.90 -1.11; Si 1.09 -2.65 0.06; Si -1.40 2.56 -1.03; N -2.65 1.41 -1.32; N 2.10 -0.76 -2.55; Si 1.06 -2.12 -2.59; N -2.15 -1.11 -2.59; N -0.33 2.57 -2.48; Si 2.40 2.78 0.04; Si 1.38 2.40 -2.50; Si -2.91 0.45 -2.64"}, "rearranged structure": {"energy_over_the_lowest_site_eV": -0.599, "nearest_neighbours_A": "1 N at 1.91, 1 N at 1.96, 1 N at 2.23, 1 Si at 2.46", "height_over_the_clean_slab's_outermost_atom_A": 0.05, "most_displaced_atom_of_the_slab": "Si, by 1.68 Å, with its neighbours 1 N at 1.67, 1 N at 1.68, 1 N at 1.71, 1 Si at 2.43 Å", "adatom's_Bader_charge_e": 1.53, "adatom's_Hirshfeld_moment_muB": 1.97, "cell's_moment_muB": 1.0, "highest_filled_and_lowest_empty_level_at_the_sampled_k_points_from_the_vacuum_eV": {"r²SCAN+rVV10": [-5.34, -3.59]}, "atoms_around_the_adatom_A": "V 0.00 0.00 0.00; N -1.67 0.91 -0.16; N 1.14 -1.55 -0.38; N 1.27 0.73 -1.68; Si 1.89 1.57 -0.12; Si 1.95 -0.92 -1.75; N -2.31 -1.83 -0.34; Si -3.02 -0.34 -0.44; Si -2.00 1.62 -1.72; Si 0.68 -3.14 -0.50; Si 0.74 1.47 -3.19; N -0.97 1.61 -3.15; N -0.45 -3.32 -1.76; N -3.21 0.44 -1.97; N 1.85 3.35 0.05; N 1.42 -1.73 -3.20; Si -2.16 -2.86 -1.65; N 3.65 -0.75 -1.65; N 3.67 1.76 -0.42"}}, "clean_surface": {"band_edges_on_a_Γ_centred_3x3_mesh_from_the_vacuum_eV": {"r²SCAN+rVV10": [-6.19, -3.34], "HSE06+D3(BJ)": [-6.75, -3.02]}, "the_same_at_the_k_points_of_the_adatom's_runs,_which_can_miss_the_edges": {"r²SCAN+rVV10": [-6.19, -3.35], "HSE06+D3(BJ)": [-6.75, -3.03]}}, "free_atom": {"moment_muB": {"r²SCAN+rVV10": 5.0, "rev-vdW-DF2": 5.0, "PBEsol": 5.0, "HSE06+D3(BJ)": 5.0}, "has_fractional_occupations_in": ["rev-vdW-DF2", "PBEsol"], "note": "Each is that method's lowest state, while the real atom has 3 unpaired electrons (by ASE's table)."}, "notes_on_the_results": {"doubts": ["The search in r²SCAN+rVV10 ended with a site or path that DFT hadn't converged and that might change a barrier.", "The search met a structure in which the atom has gone beneath the surface, or displaced or reacted with its atoms, and which is 0.60 eV lower in r²SCAN+rVV10. So any barriers are those of a metastable adatom, and the barrier to that structure, which wasn't calculated, may be lower.", "In r²SCAN+rVV10 a path between sites that is lower than the hop leads down into a rearranged structure, on the corrected potential. It wasn't counted as a hop, so the atom may well sink or react before it hops, and no rates are given.", "At the rearranged structure an atom far from the adatom has moved by 0.4 Å, so its energy probably depends on the cell's size.", "In r²SCAN+rVV10, rev-vdW-DF2, PBEsol and HSE06+D3(BJ) the spin differs between a site and its saddle. The barrier assumes that it changes freely, and a crossing of the two states elsewhere on the path could lie higher."]}, "run_times": ["r²SCAN+rVV10 relaxation of a clean slab (123 atoms): 97 s on 16 vCPUs (AMD EPYC).", "search for sites and paths on the learned potential PET-OMat-S v1.0.0 (124 atoms): 2,903 s on 16 vCPUs (AMD EPYC).", "r²SCAN+rVV10 single points that steer the search in the DFT code, 40 runs (124 atoms): 17 to 33 s each on one H100.", "search for sites and paths on the learned potential PET-OMat-S v1.0.0, corrected to the DFT points so far, 6 runs (124 atoms): 12,078 to 24,482 s each on 16 vCPUs (AMD EPYC, Intel Xeon).", "r²SCAN+rVV10 points that settle a minimum, and its search for lower states, in the DFT code, 6 runs (124 atoms): 51 to 148 s each on one H100.", "r²SCAN+rVV10 points that settle a saddle, and its search for lower states, in the DFT code, 3 runs (124 atoms): 90 to 166 s each on one H100.", "r²SCAN+rVV10 single point of a clean slab, with the search for lower states, in the DFT code (123 atoms): 93 s on 16 vCPUs (AMD EPYC).", "r²SCAN+rVV10 states of a free atom in the DFT code (1 atoms): 96 s on 8 vCPUs (AMD EPYC).", "r²SCAN+rVV10 single point of a clean slab, for its band edges, in the DFT code (123 atoms): 9 s on one H200.", "r²SCAN+rVV10 single points for the adatom's vibrations in the DFT code, 2 runs (124 atoms): 28 to 30 s each on one H100.", "rev-vdW-DF2 relaxation of a clean slab, 2 runs (123 atoms): 43 to 146 s each on 16 vCPUs (AMD EPYC).", "rev-vdW-DF2 single point of a clean slab, with the search for lower states, in the DFT code (123 atoms): 86 s on 16 vCPUs (AMD EPYC).", "rev-vdW-DF2 states of a free atom in the DFT code (1 atoms): 82 s on 8 vCPUs (AMD EPYC).", "rev-vdW-DF2 points that settle a minimum, and its search for lower states, in the DFT code (124 atoms): 37 s on one H100.", "rev-vdW-DF2 points that settle a saddle, and its search for lower states, in the DFT code (124 atoms): 40 s on one H100.", "PBEsol relaxation of a clean slab, 2 runs (123 atoms): 29 to 96 s each on 16 vCPUs (AMD EPYC).", "PBEsol single point of a clean slab, with the search for lower states, in the DFT code (123 atoms): 79 s on 16 vCPUs (AMD EPYC).", "PBEsol states of a free atom in the DFT code (1 atoms): 27 s on 8 vCPUs (AMD EPYC).", "PBEsol points that settle a minimum, and its search for lower states, in the DFT code (124 atoms): 44 s on one H100.", "PBEsol points that settle a saddle, and its search for lower states, in the DFT code (124 atoms): 43 s on one H100.", "HSE06+D3(BJ) single point of a clean slab, with the search for lower states, in the DFT code (123 atoms): 34 s on one H100.", "HSE06+D3(BJ) states of a free atom in the DFT code (1 atoms): 191 s on 8 vCPUs (Intel Xeon).", "HSE06+D3(BJ) single point of a clean slab, for its band edges, in the DFT code (123 atoms): 9 s on one H100.", "HSE06+D3(BJ) single points, with the search for lower states, in the DFT code (124 atoms): 102 s on one H100."]}